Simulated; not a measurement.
{"formula": "Ca2PaIr2", "space_group": "C2/c", "property": "electric field gradients and quadrupole couplings", "method": {"name": "r²SCAN", "program": "dft", "known_error": "These runs use's own PAW data, which differ from the ground state's."}, "notes": ["The gradients are for atoms at rest. Vzz is the tensor's principal value of largest size. A coupling is the size of eQVzz/h, for the isotope's tabulated quadrupole moment Q (Stone, IAEA, INDC(NDS)-0833, 2021).", "Spin–orbit coupling is left out, which can move the gradients at and beside Pa and Ir. In our tests it moved some heavy elements' by next to nothing, and Bi's in Bi₂Se₃ by over half.", "The remaining notes are on the crystal's structure and ground state.", "Few compounds of Pa have been made, so a missing competing phase is likelier than usual.", "DFT can miss strong correlation in the 5f bands of protactinium, so the real states at the Fermi level may be quite different."], "caution": "Some of these results are doubtful; see the notes after them.", "structure": {"cell": {"a": 11.053, "b": 6.344, "c": 7.229, "beta": 98.71}, "sites": [["Ca", "8f", 0.1533, 0.1118, 0.1442], ["Pa", "4e", 0, 0.5666, 0.25], ["Ir", "8f", 0.1482, 0.35, 0.513]], "relaxed_in": "r²SCAN", "starting_structure": "a guess, made by putting other elements into another crystal's structure, and relaxing or resizing it with learned potentials"}, "values": {"sites": {"Ca": {"Vzz_1e21_V_per_m2": -3.28, "asymmetry": 0.53, "isotope": "43Ca", "quadrupole_coupling_size_MHz": 3.24, "highest_NQR_line_MHz": 0.674}, "Pa": {"Vzz_1e21_V_per_m2": null}, "Ir": {"Vzz_1e21_V_per_m2": 18.8, "asymmetry": 0.87, "Vzz_axis": "at 40° to its shortest bond (to Pa)", "isotope": "191Ir", "quadrupole_coupling_size_MHz": 371, "highest_NQR_line_MHz": 208}}}, "ground_state": {"method": "r²SCAN", "program": "dft", "energy_above_hull_meV_per_atom": 0, "magnetic_order": "none"}, "notes_on_the_results": {"notes": ["In 10²¹ V/m², Vzz comes out as +12.0 (asymmetry 0.97) at Pa. That isn't given as a value, since the f shell may be partly filled, and this calculation can't be relied on for which of its orbitals are filled.", "By Löwdin's projections in the DFT code, Ir's d orbitals hold 8.00 electrons, and dxy + dx²−y² − (dxz + dyz)/2 − dz² is −0.06, with z along the axis of Vzz. These counts move charge from anions to cations, so they compare only between sites with like neighbours, and to about 0.03 electron. A positive imbalance makes Vzz more positive, but uneven p orbitals, which aren't counted, often outweigh it.", "The gradient at Ir is less sure than the known error says.", "At Ca, a coarser mesh of k-points may change the gradient by up to a quarter, or by 0.04 × 10²¹ V/m² where it is small.", "Where the asymmetry is near 1, Vzz's sign and axis say little."]}, "run_times": {"this_property": ["r²SCAN single point with electric field gradients (10 atoms, 1,690 k-points): 57 s on 16 vCPUs (Intel Xeon).", "r²SCAN single point with electric field gradients on a coarser k-mesh as a check (10 atoms, 800 k-points): 1.9 min on 4 vCPUs (Intel Xeon).", "r²SCAN single point (10 atoms, 384 k-points): 50 s on 16 vCPUs (Intel Xeon).", "Together these used 36 vCPU-minutes."]}}